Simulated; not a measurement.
{"formula": "Cr2Te3", "space_group": "P-31c", "property": "electric field gradients and quadrupole couplings", "method": {"name": "r²SCAN", "program": "dft", "known_error": "In our tests on 74 crystals, none a known magnet or with a U, 83 quadrupole couplings lay typically 10% from the measured ones, but small ones can be far off, and in four salts with nearly degenerate d orbitals Fe's Mössbauer splittings were mostly 1.6 to 3 times too large."}, "notes": ["The gradients are for atoms at rest. Vzz is the tensor's principal value of largest size. A coupling is the size of eQVzz/h, for the isotope's tabulated quadrupole moment Q (Stone, IAEA, INDC(NDS)-0833, 2021). A site's number counts its element's sites in the structure's order.", "Spin–orbit coupling is left out, which can move the gradients at and beside Te. In our tests it moved some heavy elements' by next to nothing, and Bi's in Bi₂Se₃ by over half.", "The gradients are those of the magnetic state, whose order, uneven filling of the orbitals or slight distortion can give a site a gradient or an asymmetry that the structure's symmetry forbids. Where it makes a site's atoms differ, the largest is given. An NQR line leaves out the hyperfine field of that order, which would split it.", "The remaining notes are on the crystal's structure and ground state.", "r²SCAN can give a metal moments that are too large, or that the real one lacks, and can choose the wrong order.", "r²SCAN's large moments on Cr made several metals' volumes over 5% too large in our tests."], "caution": "Some of these results are doubtful; see the notes after them.", "values": {"sites": {"Cr1": {"Vzz_1e21_V_per_m2": 0.59, "asymmetry": 0.0, "Vzz_axis": "along c", "isotope": "53Cr", "quadrupole_coupling_size_MHz": 2.12, "highest_NQR_line_MHz": 1.06}, "Cr2": {"Vzz_1e21_V_per_m2": -1.05, "asymmetry": 0.0, "Vzz_axis": "along c", "isotope": "53Cr", "quadrupole_coupling_size_MHz": 3.8, "highest_NQR_line_MHz": 1.9}, "Cr3": {"Vzz_1e21_V_per_m2": 0.37, "asymmetry": 0.0, "Vzz_axis": "along c", "isotope": "53Cr", "quadrupole_coupling_size_MHz": 1.36, "highest_NQR_line_MHz": 0.678}, "Te": {"Vzz_1e21_V_per_m2": 9.28, "asymmetry": 0.17}}}, "structure": {"cell": {"a": 6.898, "c": 12.491}, "sites": [["Cr", "2b", 0, 0, 0], ["Cr", "2c", "1/3", "2/3", 0.25], ["Cr", "4f", "1/3", "2/3", -0.0086], ["Te", "12i", -0.0079, 0.3289, 0.6208]], "relaxed_in": "r²SCAN", "starting_structure": "a measured one from the Crystallography Open Database"}, "ground_state": {"method": "r²SCAN", "program": "dft", "energy_above_hull_meV_per_atom": 0, "magnetic_order": "ferromagnetic"}, "notes_on_the_results": {"notes": ["By Löwdin's projections, Cr1's d orbitals hold 4.86 electrons, and dxy + dx²−y² − (dxz + dyz)/2 − dz² is +0.03, with z along the axis of Vzz; Cr2's d orbitals hold 4.90 electrons, and dxy + dx²−y² − (dxz + dyz)/2 − dz² is −0.05, with z along the axis of Vzz; Cr3's d orbitals hold 4.88 electrons, and dxy + dx²−y² − (dxz + dyz)/2 − dz² is +0.01, with z along the axis of Vzz. These counts move charge from anions to cations, so they compare only between sites with like neighbours, and to about 0.03 electron. A positive imbalance makes Vzz more positive, but uneven p orbitals, which aren't counted, often outweigh it.", "At Te, a coarser mesh of k-points may change the gradient by up to a quarter, or by 0.04 × 10²¹ V/m² where it is small.", "The remaining notes are on the crystal's structure and ground state.", "Its volume ends 6% larger than in the measured structure from which it began, which is beyond the usual error."]}, "run_times": {"this_property": ["r²SCAN single point with electric field gradients, 2 runs (20 atoms, spin-polarised): 46 s (196 k-points) and 1.9 min (405 k-points) on 16 vCPUs.", "r²SCAN single point (20 atoms, 196 k-points, spin-polarised): 52 s on 16 vCPUs (AMD EPYC).", "Together these used 56 vCPU-minutes."]}}